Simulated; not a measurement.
{"formula": "ScGa7N8", "space_group": "Cm", "property": "a calculation that gave no result", "of": {"calculation": "a search for hops corrected by DFT", "settings": {"ion": "N", "by": "vacancy", "directions": 1}}, "method": {"name": "a search for hops corrected by DFT, for the crystal as relaxed in r²SCAN", "program": "UPET 0.3.1, and the DFT code"}, "notes": ["The remaining notes are on the crystal's structure and ground state.", "The gap in r²SCAN is typically 20 to 30% too narrow, by our tests."], "structure": {"cell": {"a": 10.434, "b": 6.445, "c": 7.64, "beta": 133}, "sites": [["Sc", "2a", 0, 0, 0], ["Ga", "2a", 0.0884, 0, 0.6671], ["Ga", "2a", 0.504, 0, 0.0043], ["Ga", "2a", 0.5812, 0, 0.6645], ["Ga", "4b", 0.2518, 0.2526, 0.5012], ["Ga", "4b", 0.338, 0.248, 0.1709], ["N", "2a", 0.1984, 0, 0.9997], ["N", "2a", 0.2771, 0, 0.6679], ["N", "2a", 0.6937, 0, 0.0023], ["N", "2a", 0.7623, 0, 0.6538], ["N", "4b", 0.027, 0.2599, 0.1763], ["N", "4b", 0.4406, 0.2518, 0.5021]], "relaxed_in": "r²SCAN", "starting_structure": "an ordered model of a disordered alloy, made by putting other elements into a structure from the Materials Project or the Crystallography Open Database and relaxing it with the learned potential PET-OMat"}, "ground_state": {"method": "r²SCAN", "program": "dft", "energy_above_hull_meV_per_atom": 71, "magnetic_order": "none"}, "notes_on_the_results": {"notes": ["No barrier is given for N by vacancies, since DFT didn't settle the saddle in 10 steps from the learned potential's structure. The search ran in the learned potential PET-OMat, in a supercell of 64 atoms that repeats every 10.0 Å, with the crystal's lattice held. The vacancy is made by removing N³⁻, against a uniform background charge. A real vacancy may take a lower charge than that. As the potential relaxes it in this supercell, without DFT, the vacancy is lowest at N5. It is 0.03 eV higher at N4, 0.18 eV higher at N1, 0.39 eV higher at N2 and 0.44 eV higher at N3. In r²SCAN, N3 is the lowest, and N2 is 0.29 eV higher, N6 is 0.43 eV higher, N4 is 0.56 eV higher, N5 is 0.59 eV higher and N1 is 0.80 eV higher. Energies are counted from the vacancy's lowest form, and the potential's values, in the same supercell, are in brackets. Those come from structures that the potential relaxed and DFT didn't. The vacancy's hops calculated in r²SCAN are one from N6 to N1, of 3.24 Å along ⟨112⟩, with its saddle at 2.15 eV (3.21); one from N3 to N1, of 3.22 Å along b, at 2.33 eV (3.21); one from N6 to N1, of 3.21 Å along ⟨112⟩, at 2.45 eV (3.10). DFT's steps broke off before they had settled the saddle at 2.15 eV, so that energy is only the last step's, and is no result. The potential's own energies, on structures that it relaxed and DFT didn't, give 3.21 eV in this supercell. Taken as they stand, DFT's give a path along b at 2.33 eV. That figure comes from a run that broke down, so it is no result. Within one search, any second potential only recalculates the energies, with no atom moved, and its figures aren't given here."]}, "run_times": {"this_calculation": ["The learned potential PET-MAD, relaxations and nudged elastic bands for a vacancy's hops (63 atoms, at least 27 paths, minima and saddles relaxed again with 319 atoms): 31 min on 16 vCPUs (Intel Xeon).", "The learned potential PET-OMat, relaxations and nudged elastic bands for a vacancy's hops (63 atoms, at least 28 paths, minima and saddles relaxed again with 319 atoms): 12 min on 16 vCPUs (AMD EPYC).", "The learned potential PET-OMat, finite-difference Hessian to precondition DFT's steps, 9 runs (63 atoms): 31 to 38 s each on 4 vCPUs (Intel Xeon), summing to 5.1 min.", "r²SCAN single point, 60 runs (63 atoms, 1 k-point, charged cell): 13 to 18 s each on 4 vCPUs (AMD EPYC), summing to 15 min.", "Together these used 13 vCPU-hours."]}}